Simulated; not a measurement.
{"reaction": "[In(H₂O)₆]³⁺ + C₉H₆NO⁻ ⇌ [In(C₉H₆NO)(H₂O)₄]²⁺ + 2 H₂O", "what": "Binding of C₉H₆NO⁻, to give In(III) with 1 × 8-hydroxyquinolinate, at a net charge of +2", "ligand": {"name": "8-hydroxyquinolinate", "as_a_neutral_molecule": "C₉H₇NO", "SMILES_without_its_movable_protons,_and_with_its_donors_numbered": "[O-:1]c1cccc2ccc[n:2]c12"}, "about": "An equilibrium in water at 25 °C and infinite dilution, of the sort that decides what wet etches, cleans and polishes dissolve and keep in solution. A complex here has one central atom, and is given in its lowest form found, with whatever number of bound waters that has. Ions and ligands are crossed to fill series, so many of these species would really precipitate, polymerise or react further, or form too slowly to be seen, and none of that is considered.", "series": ["Binding of C₉H₆NO⁻, to give M(III) with 1 × 8-hydroxyquinolinate, at a net charge of +2", "Binding of L, with a charge of −1, to give In(III) with 1 × L, at a net charge of +2", "Binding of C₉H₆NO⁻, to give In(III) with n × 8-hydroxyquinolinate, at a net charge of +3 − n"], "method": {"solvent": "There are two models of the water, both inside a continuum. The fuller one gives each solute 12 explicit outer waters, beyond any that are bound to its centre. The other has no outer waters. The continuum has no hydrogen bonds, and hydrates small or highly charged ions too weakly, so without outer waters a reaction that neutralises charge is often too favourable by many powers of ten.", "structures": "The learned potential OrbMol-v2, with a cheap continuum and corrections from DFT, searched the number of bound waters, the donors, the protons' places, the shape and the conformation. The lowest forms were then relaxed in B3LYP-D4 by PySCF, in C-PCM water with SMD's radii, with def2-SVP on H to F, def2-TZVP on heavier atoms (less the main groups' f functions), and diffuse functions on N, chalcogens and halogens. They were ranked by their free energy in ωB97M-V, the main method, less 8 kJ/mol for each bound water, which is our estimate of its gain from outer waters. The lowest was given outer waters, as were any close second and any likely form with one or two more bound waters, which may last only among outer ones. The lowest of those was then taken, by that method and the potential's vibrations, or by DFT's own where those were in doubt. It's used in every method. The model with no outer waters uses the form from which that cluster was begun, which needn't be its own lowest. Except under its clusters, a species is described below as it is with no outer waters.", "outer_waters": "The learned potential searched about 250 arrangements of the outer waters on that form, and B3LYP-D4 relaxed the whole of the likeliest cluster in which the solute keeps its protons and ligands. Its vibrations are from one-sided differences of DFT's forces, less the potential's estimate of their anharmonic error. A solute X has the chemical potential of X(H₂O)₁₂, less that of (H₂O)₁₂ at a twelfth of the liquid's concentration. One minimum so stands for the liquid's many arrangements. Bound waters may come off as it relaxes, which leaves more than 12 outer ones, and those further ones are subtracted at water's own chemical potential. The solute's conformation isn't searched again among the waters, so it may keep an inner hydrogen bond that they would really open. A free ligand, or an ion with only water's ligands, usually has the mean of two or three independent searches. Any CCSD(T) value with outer waters is ωB97M-V's, plus what CCSD(T) changes in the reaction without them, in which each proton is for this counted as H₃O⁺ less H₂O. There is none if a species has another form among the waters.", "free_energies": "All methods share the terms for nuclear motion: a rigid rotor with B3LYP-D4's unscaled harmonic vibrations, from differences of its forces, with Grimme's free-rotor entropy for modes under about 100 cm⁻¹. Small imaginary wavenumbers, which waters' nearly free turns often give, count as real. The terms include the spin's multiplicity and the symmetry number, which for a complex and its clusters is that of its donors on the nearest ideal polyhedron, halved if it's chiral and its ligand isn't. A linear complex has the whole molecule's, if that is larger. Other forms, conformers and orbital degeneracy aren't counted. Solutes are at 1 mol/L, and water is the pure liquid.", "energies": "Final energies are single points by PySCF, in the def2-TZVPD basis with density fitting, in SMD's continuum of water at 25 °C, with SMD18's radii for Br and I and at least 2 Å for each metal. Elements past Kr have def2's scalar-relativistic core potentials, and there is no other relativity, no spin–orbit coupling and no counterpoise correction. The second continuum is C-PCM, with 1.2 times the van der Waals radii (1.32 Å for H, and at least 2.4 Å for metals) and no surface tensions. The values in a vacuum are on the same structures. There most ions with two or more negative charges don't bind their last electrons, which only the basis holds in.", "water": "With outer waters, a water molecule's chemical potential is the step from (H₂O)₁₂ to (H₂O)₁₃, by the means of about 16 searches of each. Without them, it's that of one molecule in the continuum, at 55.34 mol/L.", "properties": "Charges, spins and Wiberg's bond orders are of ωB97M-V's orbitals in SMD, in intrinsic atomic orbitals that are built on the free atoms' Hartree–Fock orbitals. The frontier levels are that calculation's too, where the lowest empty one is often a diffuse state, and the dipole is about the centre of mass.", "tests": "Of 464 species that were searched again with twice the starts, 13 came out over 14 kJ/mol lower with outer waters, which is 2.5 powers of ten in a constant, and 13 as much higher. The largest fall was 25 kJ/mol. Of 925 searches of outer waters on ions that had several, 1 ended over 25 kJ/mol above their middle one, or the lower of two. Such a stray is left out, but wouldn't be noticed in a complex with a ligand, which nearly always has only one. In 189 reactions with no outer waters, ωB97M-V/def2-QZVPPD was 2.9 kJ/mol from the main method on average (4.2% of their free energies' mean size). In 189 reactions with no outer waters, ωB97M-V by Psi4 was 0.9 kJ/mol from the main method on average (1.3% of their free energies' mean size).", "runs": "The runs below include those on rival forms, whose warnings needn't apply to the forms that are used."}, "doubts": ["Some of these results are doubtful; see the notes after them."], "results": [{"model": "with 12 outer waters", "equation": "[In(H₂O)₆]³⁺ + C₉H₆NO⁻ ⇌ [In(C₉H₆NO)(H₂O)₄]²⁺ + 2 H₂O", "known_error": "Against 553 binding constants that were measured, or follow from measured constants, ωB97M-V's values with 12 outer waters were 2.5 powers of ten off on average (50% of their mean size), with a mean error of +1.8. The other methods' average misses were: PBE0-D3(BJ) 3.3, r²SCAN-D4 2.9, CCSD(T) 2.5 (on 131). Between like-charged cases that differ only in the ion or the ligand, the 2741 changes were off by 67% of their measured mean size, and 92% of the 1754 of a power of ten or more had the right sign. Within one oxidation state, the 2708 changes were off by 67% of their measured mean size, and 92% of the 1736 of a power of ten or more had the right sign. The check of ωB97M-V, whose marks were 2 powers of ten, 50% and 85%, was missed. For the 172 with a ligand that we class, like this one, as binding by two donors, the mean error was +2.3, with a standard deviation of 1.8. For the 51 with this case's charges, the mean error was +0.3, with a standard deviation of 2.1. For the 17 with this ion, the mean error was +0.4, with a standard deviation of 2.4. For the 4 with this ligand, the mean error was +1.2.", "scatter": "Independent searches of one solute's outer waters scatter by about 6 kJ/mol, which here is a standard deviation of about 1.4 in the value.", "log₁₀ K of binding": {"ωB97M-V": 15.1, "PBE0-D3(BJ)": 16.2, "r²SCAN-D4": 14.3}, "agreement": "The 3 methods agree in sign, and span 1.9, or 13% of ωB97M-V's value. They share the structures and the model of the water, whose errors aren't in that spread."}, {"model": "with no outer waters", "equation": "[In(H₂O)₆]³⁺ + C₉H₆NO⁻ ⇌ [In(C₉H₆NO)(H₂O)₄]²⁺ + 2 H₂O", "known_error": "Against 553 binding constants that were measured, or follow from measured constants, ωB97M-V's values with no outer waters were 9.3 powers of ten off on average (185% of their mean size), with a mean error of +9.3. The other methods' average misses were: PBE0-D3(BJ) 10.0, r²SCAN-D4 10.1, LC-ωPBE-D3(BJ) 10.4, CCSD(T) 9.1 (on 188). Between like-charged cases that differ only in the ion or the ligand, the 2741 changes were off by 121% of their measured mean size, and 93% of the 1754 of a power of ten or more had the right sign. Within one oxidation state, the 2708 changes were off by 120% of their measured mean size, and 93% of the 1736 of a power of ten or more had the right sign. The check of ωB97M-V, whose marks were 2 powers of ten, 50% and 85%, was missed. For the 172 with a ligand that we class, like this one, as binding by two donors, the mean error was +9.8, with a standard deviation of 4.6. For the 51 with this case's charges, the mean error was +10.5, with a standard deviation of 5.4. For the 17 with this ion, the mean error was +11.2, with a standard deviation of 5.1. For the 4 with this ligand, the mean error was +11.1.", "log₁₀ K of binding": {"ωB97M-V": 24.0, "PBE0-D3(BJ)": 24.6, "r²SCAN-D4": 23.6, "LC-ωPBE-D3(BJ)": 25.5}, "agreement": "The 4 methods agree in sign, and span 1.9, or 8% of ωB97M-V's value. They share the structures and the model of the water, whose errors aren't in that spread.", "in_another_continuum": {"ωB97M-V in C-PCM": 33.9}}], "free_energy's_parts_kJ_per_mol": {"ωB97M-V energy in a vacuum": -1404.8, "ωB97M-V SMD solvation": 1276.6, "B3LYP-D4 nuclear motion, with spin and symmetry": -8.8, "total with no outer waters": -137.0, "ωB97M-V change to the model with outer waters": 51.0, "total with 12 outer waters": -86.1}, "species": [{"species": "[In(H₂O)₆]³⁺", "spin": "singlet", "coordination_number": 6, "shape": "octahedral", "bonds_to_the_centre": [{"donor": "H₂O", "B3LYP-D4_lengths_Å": [2.191, 2.192, 2.193, 2.193, 2.197, 2.199], "ωB97M-V_bond_orders": [0.33, 0.33, 0.33, 0.33, 0.33, 0.33]}], "ωB97M-V_charges_e": {"In": 1.79, "H₂O, on average": 0.2}, "most_positive_proton": {"on": "O", "ωB97M-V_charge_e": 0.451, "B3LYP-D4_bond_length_Å": 0.974}, "ωB97M-V_levels_eV": {"highest filled": -13.05, "lowest empty": -0.287}, "ωB97M-V_dipole_D": 6.04, "ωB97M-V_SMD_solvation_energy_kJ_per_mol": -1974.4, "B3LYP-D4_zero_point_energy_kJ_per_mol": 389.9, "symmetry_number": 24, "searched": {"relaxations by the learned potential": 264, "constitutions ranked by DFT": 9, "forms that DFT began to relax": 6}, "other_forms": [{"form": "[In(H₂O)₇]³⁺", "spin": "singlet", "shape": "capped trigonal prismatic", "donors": {"H₂O": 7}, "free_energy_above_it_with_no_outer_waters_kJ_per_mol": {"ωB97M-V": 15.3, "PBE0-D3(BJ)": 21.7, "r²SCAN-D4": 11.4, "LC-ωPBE-D3(BJ)": 23.9}}, {"form": "[In(H₂O)₈]³⁺", "spin": "singlet", "shape": "square antiprismatic", "donors": {"H₂O": 8}, "free_energy_above_it_with_no_outer_waters_kJ_per_mol": {"ωB97M-V": 23.5, "PBE0-D3(BJ)": 35.5, "r²SCAN-D4": 18.6, "LC-ωPBE-D3(BJ)": 40.1}}], "forms_compared_with_outer_waters": {"about": "Each is from its own search, and as DFT left it. Their free energies are by ωB97M-V and the learned potential's vibrations, and are unsure by about 10 kJ/mol. ", "forms": [{"form": "[In(H₂O)₆]³⁺", "spin": "singlet", "shape": "octahedral", "donors": {"H₂O": 6}, "free_energy_kJ_per_mol": 0}, {"form": "[In(H₂O)₈]³⁺", "spin": "singlet", "shape": "dodecahedral", "donors": {"H₂O": 8}}]}, "its_clusters_with_outer_waters": [{"hydrogen_bonds_given_to_the_outer_waters": 12, "hydrogen_bonds_taken_from_them": 3, "ωB97M-V_charge_on_them_e": 0.91, "B3LYP-D4_bonds_to_the_centre_Å": {"H₂O": [2.196, 2.199, 2.2, 2.203, 2.204, 2.215]}, "ωB97M-V_chemical_potential_less_that_with_no_outer_waters_kJ_per_mol": -68.6}, {"hydrogen_bonds_given_to_the_outer_waters": 12, "hydrogen_bonds_taken_from_them": 2, "ωB97M-V_charge_on_them_e": 0.98, "B3LYP-D4_bonds_to_the_centre_Å": {"H₂O": [2.168, 2.185, 2.198, 2.198, 2.219, 2.233]}, "ωB97M-V_chemical_potential_less_that_with_no_outer_waters_kJ_per_mol": -74.7}]}, {"species": "C₉H₆NO⁻", "spin": "singlet", "ωB97M-V_most_negative_donor's_charge_e": -0.83, "ωB97M-V_levels_eV": {"highest filled": -7.036, "lowest empty": 0.799}, "ωB97M-V_dipole_D": 12.51, "ωB97M-V_SMD_solvation_energy_kJ_per_mol": -272.2, "B3LYP-D4_zero_point_energy_kJ_per_mol": 333.5, "symmetry_number": 1, "searched": {"relaxations by the learned potential": 132, "constitutions ranked by DFT": 1, "forms that DFT began to relax": 2}, "its_clusters_with_outer_waters": [{"hydrogen_bonds_given_to_the_outer_waters": 0, "hydrogen_bonds_taken_from_them": 4, "ωB97M-V_charge_on_them_e": -0.4, "ωB97M-V_chemical_potential_less_that_with_no_outer_waters_kJ_per_mol": -20.0}, {"hydrogen_bonds_given_to_the_outer_waters": 0, "hydrogen_bonds_taken_from_them": 4, "ωB97M-V_charge_on_them_e": -0.38, "ωB97M-V_chemical_potential_less_that_with_no_outer_waters_kJ_per_mol": -22.4}, {"hydrogen_bonds_given_to_the_outer_waters": 0, "hydrogen_bonds_taken_from_them": 4, "ωB97M-V_charge_on_them_e": -0.4, "ωB97M-V_chemical_potential_less_that_with_no_outer_waters_kJ_per_mol": -19.9}]}, {"species": "[In(C₉H₆NO)(H₂O)₄]²⁺", "spin": "singlet", "coordination_number": 6, "shape": "octahedral", "opposite_each_other": ["H₂O and H₂O", "H₂O and phenolic O of C₉H₆NO", "H₂O and ring N of C₉H₆NO"], "bonds_to_the_centre": [{"donor": "phenolic O of C₉H₆NO", "B3LYP-D4_lengths_Å": [2.119], "ωB97M-V_bond_orders": [0.44]}, {"donor": "ring N of C₉H₆NO", "B3LYP-D4_lengths_Å": [2.206], "ωB97M-V_bond_orders": [0.39]}, {"donor": "H₂O", "B3LYP-D4_lengths_Å": [2.217, 2.222, 2.246, 2.251], "ωB97M-V_bond_orders": [0.31, 0.31, 0.29, 0.29]}], "ωB97M-V_charges_e": {"In": 1.66, "C₉H₆NO": -0.4, "H₂O, on average": 0.19}, "most_positive_proton": {"on": "O", "ωB97M-V_charge_e": 0.447, "B3LYP-D4_bond_length_Å": 0.974}, "ωB97M-V_levels_eV": {"highest filled": -8.131, "lowest empty": -0.16}, "ωB97M-V_dipole_D": 20.92, "ωB97M-V_SMD_solvation_energy_kJ_per_mol": -908.4, "B3LYP-D4_zero_point_energy_kJ_per_mol": 601.7, "symmetry_number": 1, "searched": {"relaxations by the learned potential": 176, "constitutions ranked by DFT": 23, "forms that DFT began to relax": 9}, "other_forms": [{"form": "[In(C₉H₆NO)(H₂O)₅]²⁺", "spin": "singlet", "shape": "pentagonal bipyramidal", "donors": {"phenolic O of C₉H₆NO": 1, "ring N of C₉H₆NO": 1, "H₂O": 5}, "free_energy_above_it_with_no_outer_waters_kJ_per_mol": {"ωB97M-V": 15.4, "PBE0-D3(BJ)": 21.3, "r²SCAN-D4": 11.9, "LC-ωPBE-D3(BJ)": 23.9}}, {"form": "[In(C₉H₇NO)(OH)(H₂O)₄]²⁺", "spin": "singlet", "shape": "octahedral", "donors": {"phenolic O of C₉H₇NO": 1, "H₂O": 4, "OH": 1}, "the_ligands'_movable_protons_are_on": {"ring N": 1}, "free_energy_above_it_with_no_outer_waters_kJ_per_mol": {"ωB97M-V": 31.9, "PBE0-D3(BJ)": 32.1, "r²SCAN-D4": 26.1, "LC-ωPBE-D3(BJ)": 34.4}}], "B3LYP-D4_harmonic_wavenumbers_cm⁻¹": "107i 37 47 73 85 90 102 109 116 120 128 141 151 166 190 192 226 276 297 334 339 368 409 449 469 473 475 480 495 503 528 582 612 622 638 646 656 669 686 758 774 811 812 864 916 928 983 1015 1033 1063 1084 1122 1144 1179 1245 1251 1308 1362 1410 1434 1446 1489 1541 1577 1577 1581 1585 1630 1634 1656 3184 3197 3198 3206 3213 3226 3718 3720 3723 3729 3791 3795 3798 3804", "B3LYP-D4_atoms_Å": "In 0.000 0.000 0.000; O 1.620 -0.768 -1.130; C 2.778 -0.730 -0.480; C 3.967 -1.200 -1.033; C 5.182 -1.148 -0.311; C 5.248 -0.630 0.969; C 4.065 -0.138 1.578; C 4.018 0.413 2.885; C 2.825 0.870 3.410; C 1.654 0.781 2.631; N 1.677 0.270 1.407; C 2.837 -0.190 0.854; H 3.946 -1.615 -2.043; H 6.088 -1.530 -0.788; H 6.189 -0.593 1.522; H 4.940 0.469 3.469; H 2.769 1.297 4.412; H 0.690 1.129 3.007; O -1.589 0.888 1.265; O -1.461 -0.529 -1.589; O -0.620 -1.963 0.898; O 0.148 2.092 -0.820; H -1.136 -0.396 -2.498; H -1.885 1.777 0.999; H -1.483 -2.301 0.602; H 0.948 2.238 -1.354; H -0.599 2.364 -1.382; H -2.394 0.348 1.359; H -2.310 -0.056 -1.537; H -0.641 -1.985 1.871", "forms_compared_with_outer_waters": {"about": "Each is from its own search, and as DFT left it. Their free energies are by ωB97M-V and the learned potential's vibrations, and are unsure by about 10 kJ/mol. ", "forms": [{"form": "[In(C₉H₆NO)(H₂O)₄]²⁺", "spin": "singlet", "shape": "octahedral", "donors": {"phenolic O of C₉H₆NO": 1, "ring N of C₉H₆NO": 1, "H₂O": 4}, "free_energy_kJ_per_mol": 0}, {"form": "[In(C₉H₆NO)(H₂O)₅]²⁺", "spin": "singlet", "shape": "pentagonal bipyramidal", "donors": {"phenolic O of C₉H₆NO": 1, "ring N of C₉H₆NO": 1, "H₂O": 5}, "free_energy_kJ_per_mol": 34}]}, "its_clusters_with_outer_waters": [{"hydrogen_bonds_given_to_the_outer_waters": 8, "hydrogen_bonds_taken_from_them": 2, "ωB97M-V_charge_on_them_e": 0.6, "B3LYP-D4_bonds_to_the_centre_Å": {"phenolic O of C₉H₆NO": [2.18], "ring N of C₉H₆NO": [2.232], "H₂O": [2.171, 2.191, 2.202, 2.244]}, "ωB97M-V_chemical_potential_less_that_with_no_outer_waters_kJ_per_mol": -59.5}], "the_first_cluster's_B3LYP-D4_atoms_Å": "In 0.000 0.000 0.000; O 1.639 -0.591 -1.310; C 2.850 -0.468 -0.756; C 4.017 -0.821 -1.423; C 5.282 -0.670 -0.806; C 5.408 -0.166 0.474; C 4.243 0.208 1.192; C 4.263 0.738 2.509; C 3.083 1.082 3.139; C 1.862 0.896 2.457; N 1.820 0.399 1.230; C 2.966 0.054 0.576; H 3.944 -1.217 -2.438; H 6.175 -0.959 -1.366; H 6.385 -0.049 0.946; H 5.223 0.870 3.013; H 3.073 1.492 4.149; H 0.908 1.152 2.920; O -1.322 0.712 1.596; O -1.467 -0.397 -1.551; O -0.241 -2.041 0.792; O -0.046 2.092 -0.809; H -1.453 -1.268 -2.035; H -1.564 1.685 1.608; H -1.152 -2.434 0.729; H 0.407 2.057 -1.694; H -0.981 2.378 -0.981; H -2.161 0.207 1.705; H -2.408 -0.192 -1.274; H 0.015 -2.105 1.760; O -2.722 -3.129 0.777; H -3.090 -3.346 -0.120; H -2.759 -3.949 1.291; O 1.363 1.523 -3.049; H 0.823 1.330 -3.831; H 1.507 0.652 -2.611; O -5.457 -1.498 -2.014; H -4.841 -2.269 -1.997; H -5.607 -1.311 -2.953; O -2.021 -1.160 4.307; H -2.501 -1.766 4.892; H -2.594 -1.061 3.517; O -2.680 2.753 -1.028; H -3.219 1.927 -1.005; H -3.062 3.315 -1.718; O 0.320 -2.212 3.374; H -0.495 -1.816 3.777; H 1.049 -1.635 3.647; O -3.551 -0.832 1.872; H -4.445 -0.835 2.247; H -3.378 -1.741 1.510; O -3.619 -3.536 -1.735; H -3.873 -4.438 -1.981; H -2.786 -3.337 -2.235; O 1.198 -3.114 -2.203; H 1.286 -3.689 -1.428; H 1.387 -2.200 -1.867; O -2.003 3.270 1.566; H -2.379 3.267 0.655; H -2.748 3.466 2.155; O -3.875 0.290 -0.724; H -3.863 -0.038 0.201; H -4.518 -0.289 -1.210; O -1.339 -2.694 -2.911; H -1.349 -2.554 -3.871; H -0.404 -2.958 -2.680"}], "notes_on_the_results": {"doubts": ["[In(C₉H₆NO)(H₂O)₄]²⁺: It has an imaginary wavenumber of 107i cm⁻¹, which was counted as real, so it may not be a minimum."]}, "run_times": ["a search by a learned potential (OrbMol-v2, with a cheap continuum), with single points by B3LYP-D4 in C-PCM water in PySCF, 3 runs (3 to 25 atoms): 18 to 179 s each on 8 vCPUs (AMD EPYC).", "relaxation of the likeliest forms by B3LYP-D4 in C-PCM water, in PySCF, 3 runs (17 to 25 atoms): 82 to 591 s each on 8 vCPUs (AMD EPYC, Intel Xeon).", "a search by a learned potential (OrbMol-v2, with a cheap continuum), with single points and forces by B3LYP-D4 in C-PCM water in PySCF, 2 runs (25 to 36 atoms): 411 to 2,173 s each on 8 vCPUs (AMD EPYC).", "relaxation of the likeliest forms by B3LYP-D4 in C-PCM water, in PySCF (3 atoms): 17 s on 4 vCPUs (AMD EPYC).", "vibrations by B3LYP-D4 in C-PCM water, in PySCF (3 atoms): 5 s on 4 vCPUs (AMD EPYC).", "def2-TZVPD single points in PySCF, in four functionals in SMD water, and in ωB97M-V also in C-PCM and a vacuum, 6 runs (3 to 25 atoms): 11 to 590 s each on 4 vCPUs (AMD EPYC, Intel Xeon).", "vibrations by B3LYP-D4 in C-PCM water, in PySCF, 5 runs (17 to 30 atoms): 238 to 1,529 s each on 16 vCPUs (AMD EPYC, Intel Xeon).", "a search of outer waters by a learned potential (OrbMol-v2, with a cheap continuum), 9 runs (53 to 69 atoms): 682 to 2,154 s each on 32 vCPUs (AMD EPYC, Intel Xeon).", "relaxation with outer waters by B3LYP-D4 in C-PCM water, in PySCF, 7 runs (53 to 61 atoms): 499 to 1,228 s each on 16 vCPUs (AMD EPYC, Intel Xeon).", "def2-TZVPD single points in PySCF, in three functionals in SMD water, 2 runs (55 atoms): 1,072 to 1,727 s each on 16 vCPUs (AMD EPYC).", "def2-TZVPD single points in PySCF, in three functionals in SMD water, 6 runs (53 to 66 atoms): 649 to 2,202 s each on 32 vCPUs (AMD EPYC, Intel Xeon).", "vibrations with outer waters by B3LYP-D4 in C-PCM water, in PySCF, 14 runs (53 to 66 atoms): 1,489 to 3,989 s each on 32 vCPUs (AMD EPYC, Intel Xeon).", "relaxation of the likeliest forms by B3LYP-D4 in C-PCM water, in PySCF, 2 runs (30 to 36 atoms): 160 to 1,873 s each on 16 vCPUs (AMD EPYC, Intel Xeon).", "def2-TZVPD single points in PySCF, in four functionals in SMD water, and in ωB97M-V also in C-PCM and a vacuum, 4 runs (30 to 36 atoms): 1,007 to 2,440 s each on 8 vCPUs (AMD EPYC).", "vibrations by B3LYP-D4 in C-PCM water, in PySCF, 2 runs (33 atoms): 997 to 1,128 s each on 32 vCPUs (AMD EPYC, Intel Xeon).", "relaxation with outer waters by B3LYP-D4 in C-PCM water, in PySCF, 2 runs (66 to 69 atoms): 1,207 to 1,465 s each on 32 vCPUs (AMD EPYC).", "def2-TZVPD single points in PySCF, in three functionals in SMD water (69 atoms): 1,327 s on 60 vCPUs (Intel Xeon)."]}